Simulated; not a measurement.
{"formula": "MgCdS2", "space_group": "Pna2_1", "property": "electronic permittivity and Born charges", "method": {"name": "HSE06 perturbation theory, with the ions held, on the structure from r²SCAN", "program": "dft", "known_error": "In our tests of HSE06 on 19 crystals without moments, the electronic permittivity was typically 2% from the measured one, and at worst 35% too low."}, "notes": ["The indices and the reflectance, at normal incidence, hold well below the gap and above the vibrations, and the polarisability is by Clausius and Mossotti's relation. A single permittivity is a mean over directions, and the single index and the reflectance follow from the mean electronic permittivity. The principal indices are listed lowest first, and the birefringence is their spread.", "Tensors have x along a and y in the plane of a and b, and a Born tensor is that of the atom at its site's listed position, with a row for each direction of the field. An element's sites are numbered in the structure's order.", "The structure's stability wasn't tested in HSE06.", "The remaining notes are on the crystal's structure and ground state.", "The gap in r²SCAN is typically 20 to 30% too narrow, by our tests."], "structure": {"cell": {"a": 7.085, "b": 8.175, "c": 6.623}, "sites": [["Mg", "4a", 0.0823, 0.1255, 0], ["Cd", "4a", 0.0853, 0.6244, 0.0002], ["S", "4a", 0.0766, 0.1184, 0.37], ["S", "4a", 0.0893, 0.6317, 0.3858]], "relaxed_in": "r²SCAN", "starting_structure": "a calculated one from the Alexandria database"}, "values": {"electronic_permittivity": 4.35, "refractive_index": 2.09, "principal_refractive_indices": [2.079, 2.083, 2.098], "birefringence": 0.02, "reflectance_below_the_gap": 0.124, "electronic_polarisability_Å3_per_formula_unit": 12.1, "electronic_permittivity_tensor": [[4.32, 0, 0], [0, 4.34, 0], [0, 0, 4.4]], "born_charges_e": [{"site": "Mg", "mean": 1.93, "tensor": [[1.89, 0.14, 0.05], [-0.08, 1.94, 0.12], [-0.06, -0.12, 1.97]]}, {"site": "Cd", "mean": 2.12, "tensor": [[2.11, -0.13, -0.05], [0.07, 2.07, -0.11], [0.06, 0.12, 2.18]]}, {"site": "S1", "mean": -2.03, "tensor": [[-2.05, -0.01, -0.02], [0.06, -2.0, -0.03], [0, -0.02, -2.04]]}, {"site": "S2", "mean": -2.02, "tensor": [[-1.95, 0.01, 0.02], [-0.07, -2.0, 0.02], [0, 0.02, -2.11]]}]}, "ground_state": {"method": "r²SCAN", "program": "dft", "energy_above_hull_meV_per_atom": 11, "magnetic_order": "none"}, "run_times": {"this_property": ["HSE06 single point (16 atoms, 3×3×3 k-mesh): 49 s on 16 vCPUs (Intel Xeon).", "HSE06 DFPT permittivity and Born charges with their ground state (16 atoms, 3×3×3 k-mesh, further k-points of its own for the field's response): 4.8 min on 32 vCPUs (Intel Xeon).", "Together these used 2.8 vCPU-hours."]}}